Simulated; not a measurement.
{"formula": "CoAlSi", "space_group": "P2_1/m", "property": "surface energy and work function", "of": {"face": "(0 1 0)", "termination": "CoAlSi, with CoAlSi at 1.93 Å beneath it as cut"}, "method": {"name": "r²SCAN on a slab", "program": "dft", "known_error": "In our r²SCAN tests, work functions were 0.2 eV too low on average and up to 0.7 (37 faces of 16 crystals), and five elements' mean surface energies within 21% of measurement; compounds' are untested."}, "notes": ["The slab has no spin, so any moment that Co would take up at the face is left out.", "The surface stress is rough: in our test on one face of a metal, it went from 0.8 to 1.9 N/m with the mesh and the thickness.", "The cut breaks 9.6 Al–Si (2.80 Å), 9.6 Co–Al (2.46 Å), 9.6 Co–Si (2.32 Å), 4.8 Al–Al (2.72 Å), 4.8 Co–Co (2.63 Å) and 4.8 Si–Si (2.56 Å) bonds per nm², for the two new faces together.", "The slab is bare and stoichiometric. A learned potential (PET-OMat) chose its cut and starting positions, from which r²SCAN relaxed it. A reconstruction may have been missed, and no other thickness was tried.", "The remaining notes are on the crystal's structure and ground state.", "r²SCAN puts the magnetic metals Cr, Fe and Co too low in energy beside many of their compounds, so one that has been made can seem unstable, most of all where that element is among its competing phases."], "values": {"surface_energy_J_per_m2": 1.7, "work_function_eV": 4.85, "tensile_surface_stress_averaged_over_directions_N_per_m": 2.9, "outer_atoms_move_out_from_slab_middle_A": {"Co": -0.03, "Al": 0.06, "Si": 0.07}}, "structure": {"cell": {"a": 4.54, "b": 3.862, "c": 4.836, "beta": 108.68}, "sites": [["Co", "2e", 0.1217, 0.25, 0.3876], ["Al", "2e", 0.1496, 0.25, 0.8988], ["Si", "2e", 0.6208, 0.25, 0.399]], "relaxed_in": "r²SCAN", "starting_structure": "a calculated one from the Alexandria database", "slab": {"atoms": 24, "thickness_A": 15.4, "surface_cell": {"a": 4.54, "b": 4.84, "gamma": 108.7}}}, "ground_state": {"method": "r²SCAN", "program": "dft", "energy_above_hull_meV_per_atom": 67, "magnetic_order": "none"}, "run_times": {"this_property": ["The learned potential PET-OMat, first guess at the structure, which DFT may not use (6 atoms): 10 s on 4 vCPUs (AMD EPYC).", "The learned potential PET-OMat, screening and relaxations of candidate slabs, 3 runs (at most 112 atoms): from 44 s (1 face) to 1.7 min (14 faces) on 16 vCPUs, summing to 3.2 min.", "r²SCAN relaxation in a fixed cell, 2 runs (80 k-points, cell with vacuum): 40 s (24 atoms, 6 steps) and 66 s (18 atoms, 5 steps) on 4 vCPUs.", "r²SCAN relaxation in a fixed cell (24 atoms, 64 k-points, cell with vacuum, 5 steps): 17 s on 16 vCPUs (AMD EPYC).", "r²SCAN single point, 2 runs (24 atoms, cell with vacuum): 24 s (144 k-points) and 27 s (168 k-points) on 16 vCPUs (AMD EPYC).", "r²SCAN single point, 4 runs: from 17 s (6 atoms, 2,520 k-points) to 70 s (18 atoms, 168 k-points, cell with vacuum) on 4 vCPUs, summing to 2.4 min.", "Together these used 87 vCPU-minutes.", "These runs were for 3 cuts of its faces together."]}}